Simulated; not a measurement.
{"formula": "ZrCu", "space_group": "Cm", "property": "surface energy and work function", "of": {"face": "(0 0 1)", "terminations": ["2 Zr, with 2 Cu at 0.75 Å beneath it as cut", "Zr, with Zr at 0.16 Å and 2 Cu at 0.88 Å beneath it as cut"]}, "method": {"name": "r²SCAN on a slab", "program": "dft", "known_error": "In our r²SCAN tests on four faces of Fe and Ni, work functions were 0.25 to 1.0 eV too low, and Fe's mean surface energy matched measurement; other magnets' are untested."}, "notes": ["The slab was started in the crystal's magnetic order, and no other was tried at the face.", "The surface stress is rough: in our test on one face of a metal, it went from 0.8 to 1.9 N/m with the mesh and the thickness.", "The cut breaks 29.6 Zr–Zr (3.15 to 3.67 Å) and 14.8 Zr–Cu (2.79 to 2.93 Å) bonds per nm², for the two new faces together.", "The slab's two sides differ, so its energy and stress are their means, and any pair of numbers is in the order of the terminations.", "The slab is bare and stoichiometric. A learned potential (PET-OMat) chose its cut and starting positions, from which r²SCAN relaxed it, with its middle held. A reconstruction may have been missed, and no other thickness was tried."], "caution": "The crystal's structure or ground state is in some doubt; see the notes after the results.", "values": {"mean_surface_energy_J_per_m2": 1.64, "work_function_eV": [3.54, 3.49], "mean_tensile_surface_stress_averaged_over_directions_N_per_m": 1.2, "outer_atoms_move_out_from_slab_middle_A": [{"Zr": -0.13}, {"Zr": -0.12}]}, "structure": {"cell": {"a": 6.57, "b": 8.228, "c": 5.27, "beta": 102.96}, "sites": [["Zr", "2a", 0, 0, 0], ["Zr", "2a", 0.4974, 0, 0.0306], ["Zr", "4b", 0.1344, 0.2785, 0.6106], ["Cu", "2a", 0.3053, 0, 0.4727], ["Cu", "2a", 0.8922, 0, 0.4578], ["Cu", "4b", 0.2866, 0.2505, 0.1704]], "relaxed_in": "r²SCAN", "starting_structure": "a calculated one from the Materials Project", "slab": {"atoms": 24, "thickness_A": 15.4, "surface_cell": {"a": 5.26, "b": 5.26, "gamma": 102.8}}}, "ground_state": {"method": "r²SCAN", "program": "dft", "energy_above_hull_meV_per_atom": 21, "magnetic_order": "ferromagnetic", "kind_of_order_is_decided_in_this_method": false}, "notes_on_the_results": {"notes": ["The remaining notes are on the crystal's structure and ground state.", "The magnetic order is undecided, since the lowest states are too close to rank with confidence. DFT often gives a metal weak moments that the real one lacks, so this one's may not be real."]}, "run_times": {"this_property": ["The learned potential PET-OMat, first guess at the structure, which DFT may not use (8 atoms): 9 s on 4 vCPUs (AMD EPYC).", "The learned potential PET-OMat, screening and relaxations of candidate slabs, 3 runs (at most 96 atoms): from 64 s (1 face) to 4.8 min (13 faces) on 16 vCPUs, summing to 7.1 min.", "r²SCAN relaxation in a fixed cell, 4 runs (24 atoms, spin-polarised, cell with vacuum): from 3.2 min (49 k-points, 5 steps) to 17 min (42 k-points, 8 steps) on 16 vCPUs (AMD EPYC), summing to 33 min.", "r²SCAN single point, 10 runs (spin-polarised): from 2.4 min (8 atoms, 1,573 k-points) to 10 min (24 atoms, 99 k-points, cell with vacuum) on 16 vCPUs (AMD EPYC), summing to 52 min.", "Together these used 25 vCPU-hours.", "These runs were for 4 cuts of its faces together."]}}